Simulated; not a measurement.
{"formula": "Fr2Ni3S4", "space_group": "Fmmm", "property": "band gap", "method": {"name": "HSE06, without phonons or spin–orbit coupling, but for the values that name the coupling", "program": "dft", "known_error": "In our tests on eight compounds of Cr, Fe, Co or Ni without moments, HSE06's gap was always wider than the measured one, by 0.5 to 2.3 eV, about as much as it lay above plain r²SCAN's."}, "notes": ["HSE06's band edges were sought on its k-mesh, at points where the ground state's bands lie at or near their edges, and where its own levels pointed to a narrower gap. So a place that symmetry doesn't fix is usually taken from those bands, and is only rough.", "The change that spin–orbit coupling makes to the gap is from HSE06 made self-consistent with it.", "Coordinates of k are in the reciprocal axes of the conventional cell.", "The remaining notes are on the crystal's structure and ground state.", "Nearly all the compounds of Fr from which the hull is built are copies of like elements' compounds, so a missing competing phase is likelier than usual."], "values": {"band_gap_eV": 2.41, "gap_type": "indirect", "valence_top_at": "near k = (0.69, 0.01, 0.02)", "conduction_bottom_at": "near k = (0.37, 0.03, 0.99)", "least_direct_gap_eV": 2.78, "least_direct_gap_at": "near k = (0.22, 0.62, 1)", "band_gap_with_spin_orbit_eV": 2.41, "least_direct_gap_with_spin_orbit_eV": 2.78}, "structure": {"cell": {"a": 5.925, "b": 10.05, "c": 14.883}, "sites": [["Fr", "8i", 0, 0, 0.3357], ["Ni", "4a", 0, 0, 0], ["Ni", "8e", 0.25, 0.25, 0], ["S", "16m", 0, 0.1677, 0.095]], "relaxed_in": "r²SCAN+rVV10", "starting_structure": "a guess, made by putting other elements into another crystal's structure, with its cell estimated from like compounds, by learned potentials and a fit to DFT's volumes"}, "ground_state": {"method": "r²SCAN+rVV10", "program": "dft", "energy_above_hull_meV_per_atom": 0, "band_gap_eV": 1.13, "band_gap_with_spin_orbit_eV": 1.13, "magnetic_order": "none"}, "run_times": {"this_property": ["HSE06 single point with band energies, 2 runs (9 atoms): 9 s (3×3×3 k-mesh, bands at 3 k-points) and 15 s (75 k-points, bands at 9 k-points) on 16 vCPUs (AMD EPYC).", "HSE06+SOC single point with band energies (9 atoms, 3×3×3 k-mesh, bands at 3 k-points): 7.8 min on 32 vCPUs (Intel Xeon).", "Together these used 4.2 vCPU-hours."]}}